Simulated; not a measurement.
{"formula": "W2Al5", "space_group": "P4/mbm", "property": "electric field gradients and quadrupole couplings", "method": {"name": "r²SCAN", "program": "dft", "known_error": "In our tests on 74 crystals, 83 quadrupole couplings of various elements lay typically 10% from the measured ones, and within 25% four times in five, though small ones can be far off."}, "notes": ["The gradients are for atoms at rest. Vzz is the tensor's principal value of largest size. A coupling is the size of eQVzz/h, for the isotope's tabulated quadrupole moment Q (Stone, IAEA, INDC(NDS)-0833, 2021). A site's number counts its element's sites in the structure's order.", "Spin–orbit coupling is left out, which can move the gradients at and beside W. In our tests it moved some heavy elements' by next to nothing, and Bi's in Bi₂Se₃ by over half.", "We haven't compared a gradient at W with measurement, so the known error doesn't cover it."], "caution": "Some of these results are doubtful; see the notes after them.", "structure": {"cell": {"a": 9.122, "c": 2.726}, "sites": [["W", "4g", 0.1796, 0.6796, 0], ["Al", "2c", 0, 0.5, 0.5], ["Al", "8j", 0.0579, 0.1997, 0.5]], "relaxed_in": "r²SCAN", "starting_structure": "a guess, made by putting other elements into another crystal's structure, and relaxing or resizing it with learned potentials"}, "values": {"sites": {"W": {"Vzz_1e21_V_per_m2": -27.3, "asymmetry": 0.13}, "Al1": {"Vzz_1e21_V_per_m2": 4.81, "asymmetry": 1.0, "isotope": "27Al", "quadrupole_coupling_size_MHz": 17.0, "highest_NQR_line_MHz": 4.51}, "Al2": {"Vzz_1e21_V_per_m2": -3.05, "asymmetry": 0.74, "Vzz_axis": "at right angles to c", "isotope": "27Al", "quadrupole_coupling_size_MHz": 10.8, "highest_NQR_line_MHz": 2.99}}}, "ground_state": {"method": "r²SCAN", "program": "dft", "energy_above_hull_meV_per_atom": 105, "magnetic_order": "none"}, "notes_on_the_results": {"notes": ["By Löwdin's projections, Al1's p orbital along the axis of Vzz holds 0.55 electrons, and the two across it 0.78 each on average; Al2's p orbital along the axis of Vzz holds 0.84 electrons, and the two across it 0.68 each on average. These counts move charge from anions to cations, so they compare only between sites with like neighbours, and to about 0.03 electron. In our tests such counts followed large changes of a gradient, but not always those of about 10%.", "At W, a coarser mesh of k-points may change the gradient by up to a quarter, or by 0.04 × 10²¹ V/m² where it is small.", "Where the asymmetry is near 1, Vzz's sign and axis say little."]}, "run_times": {"this_property": ["r²SCAN single point with electric field gradients (14 atoms, 800 k-points): 9 s on 16 vCPUs (AMD EPYC).", "r²SCAN single point with electric field gradients (14 atoms, 384 k-points): 14 s on 4 vCPUs (AMD EPYC).", "r²SCAN single point (14 atoms, 384 k-points): 25 s on 4 vCPUs (AMD EPYC).", "Together these used 5.0 vCPU-minutes."]}}